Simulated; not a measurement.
{"formula": "LaMgAuTe3", "space_group": "P2_1/m", "property": "Mössbauer parameters", "of": {"nucleus": "197Au"}, "method": {"name": "r²SCAN+rVV10", "program": "dft", "known_error": "Those of linear gold(I) were 11 to 38% too small, and those of square-planar gold(III) up to 1.9 mm/s off, most of all where the measured one is near zero."}, "notes": ["Spin–orbit coupling is left out, which can move the gradients at and beside Au and Te. In our tests it moved some heavy elements' by next to nothing, and Bi's in Bi₂Se₃ by over half.", "The remaining notes are on the crystal's structure and ground state.", "The ground state's two gaps alone don't show whether spin–orbit coupling has inverted the bands.", "Without spin–orbit coupling, a narrow gap in r²SCAN+rVV10 of a compound of Sb, Te, Hg or Tl can be too wide as well as too narrow."], "structure": {"cell": {"a": 8.29, "b": 4.287, "c": 9.812, "beta": 100.94}, "sites": [["La", "2e", 0.1874, 0.25, 0.267], ["Mg", "2e", 0.6606, 0.25, 0.1538], ["Au", "2e", 0.0791, 0.25, 0.5793], ["Te", "2e", 0.0931, 0.25, 0.8637], ["Te", "2e", 0.5826, 0.25, 0.8524], ["Te", "2e", 0.714, 0.25, 0.4707]], "relaxed_in": "r²SCAN+rVV10", "starting_structure": "a calculated one from the Alexandria database"}, "values": {"sites": {"Au": {"isomer_shift_mm_per_s": null, "quadrupole_splitting_mm_per_s": 0.9, "Vzz_1e21_V_per_m2": 8.21, "asymmetry": 0.48, "Vzz_axis": "towards a neighbouring Te"}}}, "ground_state": {"method": "r²SCAN+rVV10", "program": "dft", "energy_above_hull_meV_per_atom": 67, "magnetic_order": "none"}, "notes_on_the_results": {"notes": ["The parameters are for atoms at rest. Velocities are for the γ ray of 77.3 keV. The splitting has the sign of eQVzz, for the ground level's tabulated quadrupole moment Q of +547 mb (Stone, IAEA, INDC(NDS)-0833, 2021).", "At Au the isomer shift comes out as −0.39 mm/s.", "By Löwdin's projections in the DFT code, Au's d orbitals hold 9.74 electrons, and dxy + dx²−y² − (dxz + dyz)/2 − dz² is 0.00, with z along the axis of Vzz. These counts move charge from anions to cations, so they compare only between sites with like neighbours, and to about 0.03 electron. A positive imbalance makes Vzz more positive, but uneven p orbitals, which aren't counted, often outweigh it.", "The isomer shift is against a source in Pt, from the density at the nucleus by a straight line that is fitted to the measured shifts of 12 sites. It misses those by nearly a fifth of their range, so the shift isn't given as a value."]}, "run_times": {"this_property": ["r²SCAN+rVV10 single point with electric field gradients (12 atoms, 120 k-points): 56 s on 4 vCPUs (Intel Xeon).", "r²SCAN+rVV10 single point (12 atoms, 120 k-points): 15 s on 16 vCPUs (AMD EPYC).", "Together these used 7.7 vCPU-minutes."]}}